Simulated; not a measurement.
{"property": "local vibrational modes of a defect", "host": "germanium", "formula": "Ge", "defect": "S on a site of Ge paired with an interstitial O", "symbol": "S_Ge–O_i", "charge": "+2", "space_group_of_the_host": "Fd-3m", "series": ["Local modes of an interstitial O paired with another defect, in germanium", "Local modes of S_Ge–O_i in germanium, by charge", "Local modes of S_Ge–O_i(+2) across hosts"], "method": "Every value is calculated by DFT, and not measured, in the plane-wave PAW program VASP 6.6.1, and is in the meta-GGA r²SCAN unless it's under another method's name. The cell has 64 sites, on the measured lattice (at 298 K, doi:10.1107/S0021889875010965), with a shifted 2×2×2 k-mesh, a cutoff of 500 eV and the PAW files Ge_d, O_GW_new and S_GW. Its charge has a uniform background, and its forces no correction for that. Each run began with a rough one in PBEsol, from neutral atoms, whose mismatch in charge can set off a BRMIX warning there. The form and spin that it starts from were the lowest at this charge in HSE06, in a search of many sites, shapes and spins in our DFT code, on an earlier build, in which this charge is stable for some Fermi levels. That leaves out states whose carrier spreads into the host's bands. Such a search misses a lower form in about 4% of cases. r²SCAN relaxed that start, and moved each light atom (O#1 and S#2) by ±0.02 Å along three axes. The other force constants began as the perfect supercell's in r²SCAN, with guessed springs for new bonds. Those that a local mode needs were then calculated, by further moves along it, until at least 95% of it lay along calculated moves. That analysis is by our own code. To compare methods, r²SCAN, the screened hybrid HSE06 and the GGAs PBEsol and RPBE were each set to relax the defect in a cell of 64 sites with one k-point, and to move it there along the highest of those modes, up to three (only the highest of a degenerate set), allowing for a small change in their shape. All keep that one lattice. Each method's own would change its values. There is no dispersion term, spin–orbit coupling, temperature or zero-point expansion of the lattice.", "lab_check": "For modes of heavier atoms, r²SCAN passed a check against 45 measured lines in semiconductors, with none in an oxide. It found no mode for one. Its harmonic values of the rest were 2.0% off on average and 9% at worst, and its changes between defects in one host were 8% off, with the right sign in 269 of the 270 that were over 3%. HSE06 was about 2% off, and PBEsol and RPBE 3 to 4% too low. Over both H and heavier atoms, 45 isotope shifts were 4.6% off. Most of the measured lines were read in abstracts, reviews and tables, and no mode in a gap of the host's bands was among them.", "known_error": "No larger cell was tried in this host. In silicon, a cell of this size with this k-mesh mostly gave wavenumbers up to 3% lower than one of 216 sites, and another structure for H beside Pt or Ag. Harder PAW files at 950 eV changed 115 defects' modes by 0.5% on average and 7% at most. Moving every atom changed three defects' by at most 0.2%. A mode near a band's edge can count as local in one cell and not in another, and one can be missed if it's weakly localised, above all in a gap, or if it lies mostly on a displaced neighbour. Under 1,000 cm⁻¹ HSE06's values, which come from its forces, are now and then rough. ", "definitions": "A local mode here lies outside the perfect crystal's phonon bands (over 1% above their top, or in a gap and 2.5% clear of them), and has at least 30% of its kinetic energy on the light atoms and their neighbours. The defect's other atoms may have modes of their own, which are given apart, and only where they were calculated and lie over 2% above the bands. The point group is that of the atoms within about 3 Å of the defect, to 0.05 Å. Modes that it makes degenerate are given as one, at their mean, since the cell's shape and its k-points can split them, and can lower the point group too. Wavenumbers are harmonic unless they're called anharmonic, and are for each element's commonest isotope. Whether a mode shows in infrared absorption or Raman scattering isn't calculated. A light atom's force constants and own wavenumbers are with every other atom held, along its three principal axes, and aren't lines of a spectrum. Its quartiles are those of the wavenumbers among which its kinetic energy along that axis is shared once all atoms move. Inside the host's bands these are rough, since they rest mostly on the perfect crystal's force constants, and are no sharp lines. A small v is a vacancy.", "structure_in_r²SCAN": {"shape": "One O lies between the sites, with 2 Ge at 1.75 to 1.80 Å. One S lies on a 4-fold site of Ge, with 4 Ge at 2.39 to 2.57 Å and 1 O at 2.79 Å. Those two atoms are 2.79 Å apart. Of the host's other atoms, these have drawn apart: Ge–Ge from 2.45 to 3.24 Å.", "point_group": "Cs", "atoms_Å": {"O#1": "0.000 0.000 0.000", "S#2": "1.962 1.981 -0.004", "Ge#3": "0.603 0.621 1.519", "Ge#4": "-1.253 -1.237 -0.384", "Ge#5": "3.327 3.346 1.411", "Ge#6": "0.331 3.248 -1.527", "Ge#7": "3.228 0.349 -1.527"}, "largest_force_left_eV/Å": 0.007}, "electrons_in_r²SCAN": {"net_spin_μB": 0, "least_gap_within_one_spin_at_the_k_point_eV": 0.54, "energies_of_other_net_spins_above_it_unrelaxed_with_64_sites_and_one_k_point_eV": {"2 μB": 0.62}}, "top_of_the_host's_phonon_bands_in_r²SCAN": "297 cm⁻¹, from the force constants of a perfect cell of 216 sites.", "local_modes": [{"r²SCAN_wavenumber_cm⁻¹": 839, "degeneracy": 1, "lies": "183% above the host's phonon bands", "motion": "O#1 moves to and fro between Ge#3 and Ge#4, lengthening one distance as it shortens the other: an asymmetric stretch.", "shares_of_its_kinetic_energy": {"O#1": 0.91, "Ge#3": 0.06, "Ge#4": 0.03}, "moves_for_a_longest_of_1": {"O#1": "-0.54 -0.54 -0.64", "Ge#3": "0.04 0.04 0.11", "Ge#4": "0.06 0.06 0.02"}, "changes_of_bonds_with_those_moves": {"O#1–Ge#3": 1.06, "O#1–Ge#4": -0.97, "O#1–S#2": 0.8}, "direction_of_O#1's_move": "5° from a ⟨111⟩ direction", "isotopes_in_r²SCAN": [{"change": "¹⁸O in place of ¹⁶O at O#1", "wavenumber_cm⁻¹": 796, "shift_cm⁻¹": -43.4}], "by_method_with_64_sites_and_one_k_point_cm⁻¹": {"r²SCAN": 857, "HSE06": 879, "PBEsol": 810, "RPBE": 791}, "methods'_range_as_%_of_their_mean": 10.5}, {"r²SCAN_wavenumber_cm⁻¹": 459, "degeneracy": 1, "lies": "55% above the host's phonon bands", "shares_of_its_kinetic_energy": {"O#1": 0.59, "Ge#3": 0.21, "Ge#4": 0.19}, "moves_for_a_longest_of_1": {"O#1": "0.49 0.47 -0.73", "S#2": "-0.06 -0.06 -0.05", "Ge#3": "0.08 0.09 0.25", "Ge#4": "-0.19 -0.18 -0.03"}, "changes_of_bonds_with_those_moves": {"O#1–Ge#3": 0.58, "O#1–Ge#4": 0.77, "S#2–Ge#5": 0.12, "O#1–S#2": -0.77}, "direction_of_O#1's_move": "12° from a ⟨111⟩ direction", "isotopes_in_r²SCAN": [{"change": "¹⁸O in place of ¹⁶O at O#1", "wavenumber_cm⁻¹": 444, "shift_cm⁻¹": -15.1}], "by_method_with_64_sites_and_one_k_point_cm⁻¹": {"r²SCAN": 448, "HSE06": 443, "PBEsol": 431, "RPBE": 435}, "methods'_range_as_%_of_their_mean": 3.9}, {"r²SCAN_wavenumber_cm⁻¹": 311, "degeneracy": 1, "lies": "5% above the host's phonon bands", "shares_of_its_kinetic_energy": {"S#2": 0.67, "Ge#5": 0.09, "Ge#6": 0.03, "Ge#7": 0.03, "Ge#4": 0.03}, "moves_for_a_longest_of_1": {"O#1": "-0.02 -0.01 -0.05", "S#2": "-0.70 -0.70 -0.16", "Ge#3": "0.04 0.03 -0.08", "Ge#4": "0.10 0.09 0.03", "Ge#5": "0.17 0.17 0.02", "Ge#6": "0.09 0.12 0.01", "Ge#7": "0.12 0.08 0.01"}, "changes_of_bonds_with_those_moves": {"O#1–Ge#4": -0.17, "S#2–Ge#5": 1.1, "S#2–Ge#3": -0.76, "S#2–Ge#6": -0.2, "S#2–Ge#7": -0.2, "O#1–S#2": -0.97}, "direction_of_S#2's_move": "9° from a ⟨110⟩ direction", "isotopes_in_r²SCAN": [{"change": "³⁴S in place of ³²S at S#2", "wavenumber_cm⁻¹": 305, "shift_cm⁻¹": -5.6}], "by_method_with_64_sites_and_one_k_point_cm⁻¹": {"r²SCAN": 313, "HSE06": 314, "PBEsol": 302, "RPBE": 307}, "methods'_range_as_%_of_their_mean": 4.1}], "light_atoms_in_r²SCAN": [{"atom": "O#1", "neighbours_Å": {"Ge#3": 1.748, "Ge#4": 1.802}, "angle_between_them_°": 132, "principal_axes": [{"axis": "-0.55 -0.55 -0.63", "force_constant_eV/Å²": 37.7, "own_wavenumber_cm⁻¹": 800, "quartiles_cm⁻¹": [840, 840, 840]}, {"axis": "-0.46 -0.44 0.77", "force_constant_eV/Å²": 7.97, "own_wavenumber_cm⁻¹": 368, "quartiles_cm⁻¹": [180, 460, 460]}, {"axis": "-0.70 0.71 -0.01", "force_constant_eV/Å²": 0.77, "own_wavenumber_cm⁻¹": 115, "quartiles_cm⁻¹": [20, 130, 130]}]}, {"atom": "S#2", "neighbours_Å": {"Ge#5": 2.393, "Ge#3": 2.453, "Ge#6": 2.566, "Ge#7": 2.567, "O#1": 2.788}, "principal_axes": [{"axis": "-0.69 -0.70 -0.19", "force_constant_eV/Å²": 9.96, "own_wavenumber_cm⁻¹": 291, "quartiles_cm⁻¹": [290, 310, 310]}, {"axis": "-0.12 -0.15 0.98", "force_constant_eV/Å²": 5.45, "own_wavenumber_cm⁻¹": 215, "quartiles_cm⁻¹": [200, 220, 240]}, {"axis": "-0.71 0.70 0.02", "force_constant_eV/Å²": 4.88, "own_wavenumber_cm⁻¹": 204, "quartiles_cm⁻¹": [200, 200, 220]}]}], "bonds_by_method_with_64_sites_and_one_k_point_Å": {"mean from O#1 to Ge#3 and Ge#4": {"r²SCAN": 1.769, "HSE06": 1.756, "PBEsol": 1.778, "RPBE": 1.792}, "mean from S#2 to Ge#5 and Ge#3": {"r²SCAN": 2.417, "HSE06": 2.419, "PBEsol": 2.412, "RPBE": 2.421}}, "host_crystal": {"primitive_cell_Å": ["0.0000 2.8289 -2.8289", "-2.8285 -2.8288 0.0000", "0.0000 2.8289 2.8289"], "supercell_matrices": {"64 sites": [[2, 4, 2], [2, 0, 2], [2, 0, -2]]}}, "run_times": ["r²SCAN relaxation, force constants and local modes, in VASP, in the small cell, on a 2×2×2 k-mesh (65 atoms): 8,043 s on 32 vCPUs (AMD EPYC).", "r²SCAN relaxation and displacements, in VASP, in the small cell (65 atoms): 3,025 s on 16 vCPUs (Intel Xeon).", "HSE06 relaxation and displacements, in VASP, in the small cell (65 atoms): 5,083 s on 32 vCPUs (AMD EPYC).", "PBEsol relaxation and displacements, in VASP, in the small cell (65 atoms): 2,124 s on 16 vCPUs (AMD EPYC).", "RPBE relaxation and displacements, in VASP, in the small cell (65 atoms): 1,157 s on 16 vCPUs (Intel Xeon).", "r²SCAN single point at another spin, in VASP, in the small cell (65 atoms): 256 s on 32 vCPUs (AMD EPYC)."]}